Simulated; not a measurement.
{"formula": "Rb3Cu2MnBr8", "space_group": "P-3m1", "property": "magnetic ground state among collinear orders", "method": {"name": "r²SCAN+U+rVV10 (U = 1.7 eV on Mn)", "program": "dft", "known_error": "On oxides and halides with a U in our tests, it told rightly whether a magnet has a net moment or is an antiferromagnet in 158 of 184, missed measured ordered moments by 0.3 μB on average, and gave an order to 10 of 11 that really have none. Its competing phases and elements may have used any of our builds. Put on one zero, their energies agreed within 0.13 meV per atom in nine of ten, but about one magnetic run in fifty ended in another state."}, "notes": ["The moments are spins alone, and a site's is that within a sphere whose radius is about 0.4 of its atom's shortest bond.", "The polarisation is averaged over about 0.1 eV.", "r²SCAN binds monovalent Cu in halides too weakly against divalent Cu and the metal, by 0.3 to 0.5 eV for each Cu atom in our tests against measurement. So it makes the real CuCl, CuBr and CuI unstable, and halides with less Cu too stable."], "caution": "Some of these results are doubtful; see the notes after them.", "values": {"magnetic_order": "ferrimagnetic", "kind_of_order_is_decided_in_this_method": false, "net_moment_μB_per_formula_unit": 4.0, "magnetisation_T": 0.11, "site_moments_μB": {"Cu": -0.26, "Mn": 4.45}, "spin_polarisation_at_fermi_level_percent": 100, "whole_band_gap_of_the_insulating_spin_eV": 3.45, "list_of_orders": [{"order": "parallel spins on Mn with Cu opposed", "energy_meV_per_magnetic_atom": 0}, {"order": "spins opposed in none of the Mn–Mn pairs at 7.33 Å and all at 9.46 Å", "energy_meV_per_magnetic_atom": 0.6}, {"order": "spins opposed in 2/3 of the Mn–Mn pairs at 7.33 Å and all at 9.46 Å", "energy_meV_per_magnetic_atom": 83}, {"order": "spins opposed in 2/3 of the Mn–Mn pairs at 7.33 Å and none at 9.46 Å", "energy_meV_per_magnetic_atom": 83}]}, "structure": {"cell": {"a": 7.333, "c": 9.461}, "sites": [["Rb", "1a", 0, 0, 0], ["Rb", "2d", "1/3", "2/3", 0.3788], ["Cu", "2d", "1/3", "2/3", 0.7955], ["Mn", "1b", 0, 0, 0.5], ["Br", "2d", "1/3", "2/3", 0.0373], ["Br", "6i", 0.1636, 0.8364, 0.6729]], "relaxed_in": "r²SCAN+U+rVV10 (U = 1.7 eV on Mn)", "starting_structure": "a calculated one from the Alexandria database"}, "ground_state": {"method": "r²SCAN+U+rVV10", "program": "dft", "energy_above_hull_meV_per_atom": 52}, "notes_on_the_results": {"notes": ["By their coarse meshes of k-points, the list's energies can be several meV off.", "The magnetic order is undecided, since the lowest states are too close to rank with confidence. One of them has opposed spins and no net moment, and the values are for another. The pairs that Br bridges at over 140° are Cu–Br–Mn at 5.07 Å (170°), all opposed.", "This is the lowest state found from 11 collinear starts. The list's distances and energies, per Mn, are from rougher runs with fewer k-points, on the structure relaxed from parallel spins. With the full k-points, and relaxed only where that promised a gain, the best other state whose large spins aren't parallel lies 0.6 meV per Mn higher.", "The Mn ions lie on a symmetry axis and, by a rough count from the net moment, may have their d level partly filled. Uniform strains that split it led to no clearly lower state, but no run started from a Jahn–Teller distortion that alternates from ion to ion. So r²SCAN+U+rVV10 could have missed a gap that needs such a distortion, or an order of the orbitals or charges.", "The electrons with a U may settle in several states, and this is the lowest that a search found in this cell.", "The ground state's Fermi level lies about 0.2 eV below a gap of about 2.5 eV, with 1 hole between them for every 14 atoms. It is a half-metal, with its gap in the minority spin.", "The crystal comes out as a metal with its U, which suits insulators: a U favours moments, and an order of charges or orbitals that would open a gap can be missed."]}}